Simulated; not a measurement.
{"formula": "BaY2CoO5", "space_group": "Pnma", "property": "electric field gradients and quadrupole couplings", "method": {"name": "r²SCAN+U (U = 2.3 eV on Co)", "program": "dft", "known_error": "In our tests on 74 crystals, none a known magnet or with a U, 83 quadrupole couplings lay typically 10% from the measured ones, but small ones can be far off, and in four salts with nearly degenerate d orbitals Fe's Mössbauer splittings were mostly 1.6 to 3 times too large."}, "notes": ["The gradients are for atoms at rest. Vzz is the tensor's principal value of largest size. A coupling is the size of eQVzz/h, for the isotope's tabulated quadrupole moment Q (Stone, IAEA, INDC(NDS)-0833, 2021). A site's number counts its element's sites in the structure's order.", "The gradients are those of the magnetic state, whose order, uneven filling of the orbitals or slight distortion can give a site a gradient or an asymmetry that the structure's symmetry forbids. Where it makes a site's atoms differ, the largest is given. An NQR line leaves out the hyperfine field of that order, which would split it.", "The remaining notes are on the crystal's structure and ground state.", "In our tests on oxides, the gap in r²SCAN with a U missed measured ones by 0.5 eV on average, and was about as often too wide as too narrow.", "r²SCAN+U can choose the wrong magnetic order, or give one to a crystal that really has none."], "caution": "Some of these results are doubtful; see the notes after them.", "structure": {"cell": {"a": 12.286, "b": 5.719, "c": 7.079}, "sites": [["Ba", "4c", 0.0991, 0.25, 0.0786], ["Y", "4c", 0.2083, 0.25, 0.6205], ["Y", "4c", 0.4256, 0.25, 0.9005], ["Co", "4c", 0.3473, 0.25, 0.3069], ["O", "4c", 0.3981, 0.25, 0.5752], ["O", "8d", 0.0653, 0.5039, 0.6672], ["O", "8d", 0.2249, 0.0017, 0.3605]], "relaxed_in": "r²SCAN+U (U = 2.3 eV on Co)", "starting_structure": "a measured one from the Crystallography Open Database"}, "values": {"sites": {"Ba": {"Vzz_1e21_V_per_m2": 10.4, "asymmetry": 0.02, "isotope": "137Ba", "quadrupole_coupling_size_MHz": 59.2, "highest_NQR_line_MHz": 29.6}, "Y1": {"Vzz_1e21_V_per_m2": 2.59, "asymmetry": 0.69}, "Y2": {"Vzz_1e21_V_per_m2": -0.75, "asymmetry": 0.56}, "Co": {"Vzz_1e21_V_per_m2": 9.6, "asymmetry": 0.54, "Vzz_axis": "at 13° to its shortest bond (to O)", "isotope": "59Co", "quadrupole_coupling_size_MHz": 97.5, "highest_NQR_line_MHz": 20.3}, "O1": {"Vzz_1e21_V_per_m2": 2.87, "asymmetry": 0.62, "isotope": "17O", "quadrupole_coupling_size_MHz": 1.77, "highest_NQR_line_MHz": 0.5}, "O2": {"Vzz_1e21_V_per_m2": -2.31, "asymmetry": 0.87, "isotope": "17O", "quadrupole_coupling_size_MHz": 1.43, "highest_NQR_line_MHz": 0.386}, "O3": {"Vzz_1e21_V_per_m2": 2.03, "asymmetry": 0.81, "isotope": "17O", "quadrupole_coupling_size_MHz": 1.26, "highest_NQR_line_MHz": 0.344}}}, "ground_state": {"method": "r²SCAN+U", "program": "dft", "energy_above_hull_meV_per_atom": 0, "magnetic_order": "antiferromagnetic"}, "notes_on_the_results": {"notes": ["By Löwdin's projections, Co's d orbitals hold 7.25 electrons, and dxy + dx²−y² − (dxz + dyz)/2 − dz² is +0.19, with z along the axis of Vzz. These counts move charge from anions to cations, so they compare only between sites with like neighbours, and to about 0.03 electron. A positive imbalance makes Vzz more positive, but uneven p orbitals, which aren't counted, often outweigh it.", "Where the asymmetry is near 1, Vzz's sign and axis say little.", "The remaining notes are on the crystal's structure and ground state.", "The electrons with a U may settle in several states, and this is the lowest that a search found in this cell."]}, "run_times": {"this_property": ["r²SCAN+U single point with electric field gradients (36 atoms, 80 k-points, spin-polarised): 74 s on 16 vCPUs (AMD EPYC).", "r²SCAN+U single point (36 atoms, 80 k-points, spin-polarised): 1.8 min on 16 vCPUs (AMD EPYC).", "Together these used 49 vCPU-minutes."]}}